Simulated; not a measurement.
{"formula": "TaS2", "space_group": "R-3m", "property": "vacancy", "of": {"defect": "S vacancy", "charge": 0}, "method": {"name": "r²SCAN+rVV10 supercell, relaxed in a fixed cell", "program": "dft", "known_error": "In 25 pure metals the vacancy's energy was 0.3 eV from the measured one on average and up to 1.1 eV off; no alloy or metallic compound was checked, and of magnetic compounds only two oxides, whose O vacancies were 0.3 and 0.9 eV too high."}, "notes": ["An element's sites are numbered in the order in which the structure lists them.", "The values leave out spin–orbit coupling."], "values": {"formation_energy_with_its_atom_put_in_its_element_eV": null, "element_as": null, "change_of_net_moment_muB": null}, "structure": {"cell": {"a": 3.365, "c": 36.176}, "sites": [["Ta", "6c", 0, 0, 0.0824], ["S", "6c", 0, 0, 0.2089], ["S", "6c", 0, 0, 0.3738]], "relaxed_in": "r²SCAN+rVV10", "starting_structure": "a calculated one from the Materials Project"}, "ground_state": {"method": "r²SCAN+rVV10", "program": "dft", "energy_above_hull_meV_per_atom": 26, "magnetic_order": "none"}, "notes_on_the_results": {"notes": ["Its energy isn't settled. The crystal itself has a lower form, into which the defect lets it relax. With the atom put back, the supercell of 54 atoms relaxes to 6 meV per atom under the crystal, or 0.31 eV in all. There Ta has moved furthest, by 0.19 Å, and to within 0.1 Å the space group is C2/m. In a metal, so small a gain may come from the sampling of k-points. In a supercell of 54 atoms that repeats every 10.1 Å, the calculation gave 2.66 eV for the vacancy on S2, against orthorhombic S₈ (space group Fddd). The vacancy is set against the supercell relaxed without it, which lies 0.31 eV under the undistorted crystal. A lone vacancy's energy in this crystal may be very different, so nothing here counts as a value. A learned potential (PET-OMat) gave DFT its first guess.", "The remaining notes are on the crystal's structure and ground state.", "The crystal lies 26 meV per atom above another structure of this formula, a measured one (COD 9007815) in space group P6_3/mmc."]}, "run_times": {"this_property": ["The learned potential PET-OMat, relaxations of a supercell with a vacancy (53 atoms, 2 defect positions): 34 s on 16 vCPUs (AMD EPYC).", "r²SCAN+rVV10 relaxation in a fixed cell, 5 runs (18 k-points): from 54 s (54 atoms, 6 steps) to 1.8 min (53 atoms, 13 steps) on 16 vCPUs, summing to 7.4 min.", "r²SCAN+rVV10 single point, 14 runs: from 18 s (53 atoms, 18 k-points) to 4.2 min (53 atoms, 18 k-points, spin-polarised) on 16 vCPUs, summing to 25 min.", "r²SCAN+rVV10 single point, 2 runs (6 atoms): 12 s (162 k-points) and 25 s (1,296 k-points) on 4 vCPUs (AMD EPYC).", "Together these used 8.7 vCPU-hours.", "Its runs, timed or not, include those on the perfect crystal, but not any shared ones behind its element's energy."]}}